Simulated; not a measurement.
{"material": "Al₀.₃₁₂₅Ga₀.₆₈₇₅N/Al₀.₈₇₅Ga₀.₁₂₅N on GaN(0001)", "family": "junctions of wurtzite nitrides and oxides", "design": {"substrate": "GaN", "face": "0001", "first": "Al0.3125Ga0.6875N", "second": "Al0.875Ga0.125N"}, "junction": "Al₀.₃₁₂₅Ga₀.₆₈₇₅N/Al₀.₈₇₅Ga₀.₁₂₅N on GaN(0001)", "substrate": "GaN", "face": "0001", "method": "VASP. Each layer is strained to the substrate's lattice and relaxed in r²SCAN+rVV10. Its band edges are HSE06's, plus the shift that spin–orbit coupling gives the valence edge in r²SCAN. A superlattice of the two, relaxed in r²SCAN, lines them up. An alloy's conduction edge is the centre of its lowest unfolded valley.", "check_against_measurements": {"summary": "Against ten measured wurtzite junctions, all with GaN or ZnO as one side, changes in the barrier for holes were worse than predicting none. That comes from ScAlN on GaN, which missed a second-hand value (Jin et al., 2020, as quoted by Lonergan et al., 2026) by 0.79 eV. Our DFT code gives the same barrier within 0.01, and the cause is unchecked. Scandium was left out of these rules after that was seen. The other nine missed by 0.07 on average, where their measured barriers average only 0.11 and none is over 0.25, so they miss the bar too. Of four barriers for electrons, two came out at about half the measured value, and one at over twice it. Larger barriers are unchecked, and the gaps weren't scored.", "properties": {"barrier for electrons": {"bar": "missed, with only four measured junctions against the six needed, which were 0.18 eV off on barriers that average 0.33", "least_change_taken_as_resolved": "0.35 eV"}, "barrier for holes": {"bar": "missed, with an error in a change of 0.25 eV, or 0.09 without one junction with scandium, where predicting no change has 0.17 and the bar is half of that", "least_change_taken_as_resolved": "0.35 eV"}}, "failed": {"barrier for holes, counting one junction with scandium, which was then left out of the family": "an error in a change of 0.25 eV, against a bar of 0.09 and 0.17 for predicting no change"}}, "limits": "The atoms are at rest and the interfaces abrupt. Each layer is taken as coherent and uniform, whether or not it could be grown so. This method's gaps are mostly too small, by up to about 0.3 eV in cubic III–V compounds, 0.5 in cubic II–VI ones and 0.9 in ZnO, so it can close a narrow gap that is really open. On this polar face the layers' polarisation gives them fields. The barriers are the steps at the interfaces, without those. An alloy's small cell can split its top valence bands without any strain, which lifts its valence edge. The small cell also mixes the valleys, so the conduction edge can lie 0.3 eV above the cell's lowest level, and is then uncertain by about 0.1. The line-up is the mean over two cuts of the alloy's cell, of which the first is shown.", "definition": "A barrier is the step in energy that a carrier meets in passing from the first layer into the second, as the mean of the superlattice's two interfaces. For electrons it is the second layer's conduction edge less the first's, and for holes the first layer's valence edge less the second's.", "barriers_eV": {"HSE06": {"electrons": 0.764, "holes": 0.239}, "HSE06 with spin–orbit coupling": {"electrons": 0.764, "holes": 0.239}}, "alignment_as_calculated": "of type I, with both carriers in the first layer, though its smaller barrier is near enough to zero for the method's error to change the type", "fields_along_0001_in_the_superlattices_layers_MV_per_cm": [-3.6, 3.6], "first_layer": {"material": "Al0.3125Ga0.6875N", "cell": "one special quasirandom structure of 32 atoms", "unstrained_a_by_Vegards_law_A": 3.157, "mean_strain_in_plane_percent": 0.79, "strain_along_growth_axis_percent": -0.25, "mean_tensile_stress_in_plane_GPa": 3.8, "mean_bond_lengths_A": {"Al–N": 1.904, "Ga–N": 1.953}, "band_gap_eV": {"HSE06": 3.796, "HSE06 with spin–orbit coupling": 3.795}, "HSE06_valleys_above_conduction_edge_eV": {"Γ": [0.0], "U": [1.82, 1.82, 1.81], "K": [2.54], "M": [2.58, 2.58, 2.59]}, "r2SCAN_splitting_of_top_two_valence_bands_by_strain_and_the_cells_low_symmetry_eV": 0.028, "structure_before_relaxing": {"cell_A": [[6.364, 0.0, 0.0], [-3.182, 5.511, 0.0], [0.0, 0.0, 10.182]], "symbols": ["Al", "N", "Ga", "N", "Al", "N", "Ga", "N", "Al", "N", "Ga", "N", "Ga", "N", "Ga", "N", "Ga", "N", "Al", "N", "Ga", "N", "Ga", "N", "Al", "N", "Ga", "N", "Ga", "N", "Ga", "N"], "positions_A": [[0.0, 1.837, 1.273], [0.0, 1.837, 3.182], [1.591, 0.919, 3.818], [1.591, 0.919, 0.636], [0.0, 1.837, 6.364], [0.0, 1.837, 8.273], [1.591, 0.919, 8.909], [1.591, 0.919, 5.727], [-1.591, 4.593, 1.273], [-1.591, 4.593, 3.182], [0.0, 3.674, 3.818], [0.0, 3.674, 0.636], [-1.591, 4.593, 6.364], [-1.591, 4.593, 8.273], [0.0, 3.674, 8.909], [0.0, 3.674, 5.727], [3.182, 1.837, 1.273], [3.182, 1.837, 3.182], [4.773, 0.919, 3.818], [4.773, 0.919, 0.636], [3.182, 1.837, 6.364], [3.182, 1.837, 8.273], [4.773, 0.919, 8.909], [4.773, 0.919, 5.727], [1.591, 4.593, 1.273], [1.591, 4.593, 3.182], [3.182, 3.674, 3.818], [3.182, 3.674, 0.636], [1.591, 4.593, 6.364], [1.591, 4.593, 8.273], [3.182, 3.674, 8.909], [3.182, 3.674, 5.727]]}, "structure_after_relaxing": {"cell_A": [[6.364, 0.0, 0.0], [-3.182, 5.511, 0.0], [0.0, 0.0, 10.204]], "symbols": ["Al", "N", "Ga", "N", "Al", "N", "Ga", "N", "Al", "N", "Ga", "N", "Ga", "N", "Ga", "N", "Ga", "N", "Al", "N", "Ga", "N", "Ga", "N", "Al", "N", "Ga", "N", "Ga", "N", "Ga", "N"], "positions_A": [[-0.003, 1.836, 1.273], [-0.037, 1.817, 3.164], [1.582, 0.918, 3.806], [1.553, 0.902, 0.685], [-0.005, 1.835, 6.351], [-0.003, 1.839, 8.25], [1.581, 0.923, 8.928], [1.556, 0.937, 5.763], [-1.589, 4.593, 1.259], [-1.589, 4.595, 3.149], [-0.0, 3.672, 3.796], [0.002, 3.67, 0.707], [-1.587, 4.592, 6.366], [-1.588, 4.591, 8.317], [0.002, 3.665, 8.939], [0.001, 3.634, 5.753], [3.185, 1.833, 1.273], [3.216, 1.814, 3.225], [4.781, 0.917, 3.802], [4.812, 0.899, 0.68], [3.189, 1.832, 6.354], [3.184, 1.836, 8.313], [4.782, 0.921, 8.93], [4.812, 0.937, 5.706], [1.589, 4.596, 1.271], [1.587, 4.636, 3.169], [3.181, 3.681, 3.795], [3.179, 3.713, 0.695], [1.589, 4.599, 6.356], [1.588, 4.593, 8.307], [3.18, 3.676, 8.939], [3.183, 3.677, 5.742]]}}, "second_layer": {"material": "Al0.875Ga0.125N", "cell": "one special quasirandom structure of 32 atoms", "unstrained_a_by_Vegards_law_A": 3.112, "mean_strain_in_plane_percent": 2.25, "strain_along_growth_axis_percent": -1.19, "mean_tensile_stress_in_plane_GPa": 10.2, "mean_bond_lengths_A": {"Al–N": 1.911, "Ga–N": 1.963}, "band_gap_eV": {"HSE06": 4.8, "HSE06 with spin–orbit coupling": 4.799}, "HSE06_valleys_above_conduction_edge_eV": {"Γ": [0.0], "U": [1.2, 1.2, 1.2], "K": [1.54], "M": [1.73, 1.72, 1.73]}, "r2SCAN_splitting_of_top_two_valence_bands_by_strain_and_the_cells_low_symmetry_eV": 0.385, "structure_before_relaxing": {"cell_A": [[6.364, 0.0, 0.0], [-3.182, 5.511, 0.0], [0.0, 0.0, 9.86]], "symbols": ["Al", "N", "Al", "N", "Al", "N", "Al", "N", "Al", "N", "Al", "N", "Al", "N", "Al", "N", "Al", "N", "Al", "N", "Al", "N", "Ga", "N", "Al", "N", "Al", "N", "Ga", "N", "Al", "N"], "positions_A": [[0.0, 1.837, 1.232], [0.0, 1.837, 3.081], [1.591, 0.919, 3.697], [1.591, 0.919, 0.616], [0.0, 1.837, 6.162], [0.0, 1.837, 8.011], [1.591, 0.919, 8.627], [1.591, 0.919, 5.546], [-1.591, 4.593, 1.232], [-1.591, 4.593, 3.081], [0.0, 3.674, 3.697], [0.0, 3.674, 0.616], [-1.591, 4.593, 6.162], [-1.591, 4.593, 8.011], [0.0, 3.674, 8.627], [0.0, 3.674, 5.546], [3.182, 1.837, 1.232], [3.182, 1.837, 3.081], [4.773, 0.919, 3.697], [4.773, 0.919, 0.616], [3.182, 1.837, 6.162], [3.182, 1.837, 8.011], [4.773, 0.919, 8.627], [4.773, 0.919, 5.546], [1.591, 4.593, 1.232], [1.591, 4.593, 3.081], [3.182, 3.674, 3.697], [3.182, 3.674, 0.616], [1.591, 4.593, 6.162], [1.591, 4.593, 8.011], [3.182, 3.674, 8.627], [3.182, 3.674, 5.546]]}, "structure_after_relaxing": {"cell_A": [[6.364, 0.0, 0.0], [-3.182, 5.511, 0.0], [0.0, 0.0, 9.873]], "symbols": ["Al", "N", "Al", "N", "Al", "N", "Al", "N", "Al", "N", "Al", "N", "Al", "N", "Al", "N", "Al", "N", "Al", "N", "Al", "N", "Ga", "N", "Al", "N", "Al", "N", "Ga", "N", "Al", "N"], "positions_A": [[0.007, 1.839, 1.217], [0.006, 1.837, 3.116], [1.591, 0.917, 3.673], [1.591, 0.919, 0.645], [0.003, 1.838, 6.129], [0.036, 1.859, 8.033], [1.591, 0.919, 8.61], [1.591, 0.915, 5.579], [-1.591, 4.594, 1.206], [-1.591, 4.596, 3.106], [-0.004, 3.674, 3.661], [-0.003, 3.672, 0.653], [-1.591, 4.593, 6.14], [-1.591, 4.593, 8.054], [-0.006, 3.672, 8.621], [-0.039, 3.656, 5.559], [3.175, 1.839, 1.217], [3.176, 1.837, 3.116], [4.773, 0.921, 3.658], [4.773, 0.921, 0.711], [3.179, 1.838, 6.129], [3.146, 1.859, 8.033], [4.773, 0.926, 8.623], [4.773, 0.959, 5.562], [1.591, 4.586, 1.213], [1.591, 4.589, 3.117], [3.186, 3.674, 3.661], [3.185, 3.672, 0.653], [1.591, 4.59, 6.132], [1.591, 4.553, 8.09], [3.188, 3.672, 8.621], [3.221, 3.656, 5.559]]}}, "superlattice_before_relaxing": {"cell_A": [[6.364, 0.0, 0.0], [-3.182, 5.511, 0.0], [0.0, 0.0, 30.116]], "symbols": ["Al", "N", "Ga", "N", "Al", "N", "Ga", "N", "Al", "N", "Ga", "N", "Ga", "N", "Ga", "N", "Ga", "N", "Al", "N", "Ga", "N", "Ga", "N", "Al", "N", "Ga", "N", "Ga", "N", "Ga", "N", "Al", "N", "Ga", "N", "Al", "N", "Ga", "N", "Ga", "N", "Al", "N", "Al", "N", "Ga", "N", "Al", "N", "Al", "N", "Al", "N", "Al", "N", "Al", "N", "Al", "N", "Al", "N", "Al", "N", "Al", "N", "Al", "N", "Al", "N", "Ga", "N", "Al", "N", "Al", "N", "Ga", "N", "Al", "N", "Al", "N", "Al", "N", "Al", "N", "Al", "N", "Al", "N", "Al", "N", "Al", "N", "Al", "N"], "positions_A": [[-0.003, 1.836, 1.273], [-0.037, 1.817, 3.164], [1.582, 0.918, 3.806], [1.553, 0.902, 0.685], [-0.005, 1.835, 6.351], [-0.003, 1.839, 8.25], [1.581, 0.923, 8.928], [1.556, 0.937, 5.763], [-1.589, 4.593, 1.259], [-1.589, 4.595, 3.149], [-0.0, 3.672, 3.796], [0.002, 3.67, 0.707], [-1.587, 4.592, 6.366], [-1.588, 4.591, 8.317], [0.002, 3.665, 8.939], [0.001, 3.634, 5.753], [3.185, 1.833, 1.273], [3.216, 1.814, 3.225], [4.781, 0.917, 3.802], [4.812, 0.899, 0.68], [3.189, 1.832, 6.354], [3.184, 1.836, 8.313], [4.782, 0.921, 8.93], [4.812, 0.937, 5.706], [1.589, 4.596, 1.271], [1.587, 4.636, 3.169], [3.181, 3.681, 3.795], [3.179, 3.713, 0.695], [1.589, 4.599, 6.356], [1.588, 4.593, 8.307], [3.18, 3.676, 8.939], [3.183, 3.677, 5.742], [-0.003, 1.836, 11.477], [-0.037, 1.817, 13.369], [1.582, 0.918, 14.011], [1.553, 0.902, 10.889], [-1.589, 4.593, 11.464], [-1.589, 4.595, 13.353], [-0.0, 3.672, 14.0], [0.002, 3.67, 10.911], [3.185, 1.833, 11.477], [3.216, 1.814, 13.429], [4.781, 0.917, 14.006], [4.812, 0.899, 10.884], [1.589, 4.596, 11.475], [1.587, 4.636, 13.373], [3.181, 3.681, 13.999], [3.179, 3.713, 10.899], [0.007, 1.839, 16.523], [0.006, 1.837, 18.422], [1.591, 0.917, 18.979], [1.591, 0.919, 15.951], [0.003, 1.838, 21.435], [0.036, 1.859, 23.339], [1.591, 0.919, 23.916], [1.591, 0.915, 20.885], [-1.591, 4.594, 16.512], [-1.591, 4.596, 18.412], [-0.004, 3.674, 18.967], [-0.003, 3.672, 15.96], [-1.591, 4.593, 21.447], [-1.591, 4.593, 23.36], [-0.006, 3.672, 23.927], [-0.039, 3.656, 20.865], [3.175, 1.839, 16.523], [3.176, 1.837, 18.422], [4.773, 0.921, 18.964], [4.773, 0.921, 16.017], [3.179, 1.838, 21.435], [3.146, 1.859, 23.339], [4.773, 0.926, 23.929], [4.773, 0.959, 20.868], [1.591, 4.586, 16.519], [1.591, 4.589, 18.423], [3.186, 3.674, 18.967], [3.185, 3.672, 15.96], [1.591, 4.59, 21.438], [1.591, 4.553, 23.397], [3.188, 3.672, 23.927], [3.221, 3.656, 20.865], [0.007, 1.839, 26.396], [0.006, 1.837, 28.295], [1.591, 0.917, 28.852], [1.591, 0.919, 25.824], [-1.591, 4.594, 26.385], [-1.591, 4.596, 28.285], [-0.004, 3.674, 28.841], [-0.003, 3.672, 25.833], [3.175, 1.839, 26.396], [3.176, 1.837, 28.295], [4.773, 0.921, 28.837], [4.773, 0.921, 25.891], [1.591, 4.586, 26.392], [1.591, 4.589, 28.297], [3.186, 3.674, 28.841], [3.185, 3.672, 25.833]]}, "superlattice_after_relaxing": {"cell_A": [[6.364, 0.0, 0.0], [-3.182, 5.511, 0.0], [0.0, 0.0, 30.116]], "symbols": ["Al", "N", "Ga", "N", "Al", "N", "Ga", "N", "Al", "N", "Ga", "N", "Ga", "N", "Ga", "N", "Ga", "N", "Al", "N", "Ga", "N", "Ga", "N", "Al", "N", "Ga", "N", "Ga", "N", "Ga", "N", "Al", "N", "Ga", "N", "Al", "N", "Ga", "N", "Ga", "N", "Al", "N", "Al", "N", "Ga", "N", "Al", "N", "Al", "N", "Al", "N", "Al", "N", "Al", "N", "Al", "N", "Al", "N", "Al", "N", "Al", "N", "Al", "N", "Al", "N", "Ga", "N", "Al", "N", "Al", "N", "Ga", "N", "Al", "N", "Al", "N", "Al", "N", "Al", "N", "Al", "N", "Al", "N", "Al", "N", "Al", "N", "Al", "N"], "positions_A": [[-0.004, 1.835, 1.24], [-0.036, 1.816, 3.144], [1.581, 0.918, 3.782], [1.556, 0.899, 0.662], [-0.004, 1.835, 6.334], [-0.003, 1.839, 8.243], [1.582, 0.924, 8.918], [1.555, 0.937, 5.751], [-1.589, 4.592, 1.238], [-1.589, 4.594, 3.135], [0.001, 3.67, 3.772], [0.002, 3.673, 0.678], [-1.586, 4.593, 6.349], [-1.588, 4.592, 8.312], [0.002, 3.665, 8.926], [0.001, 3.634, 5.742], [3.187, 1.833, 1.25], [3.217, 1.815, 3.211], [4.782, 0.917, 3.779], [4.809, 0.897, 0.647], [3.19, 1.832, 6.336], [3.184, 1.836, 8.307], [4.782, 0.921, 8.919], [4.813, 0.938, 5.693], [1.589, 4.597, 1.244], [1.588, 4.635, 3.152], [3.18, 3.681, 3.774], [3.181, 3.713, 0.664], [1.589, 4.6, 6.338], [1.588, 4.594, 8.302], [3.18, 3.676, 8.926], [3.183, 3.677, 5.733], [-0.003, 1.837, 11.473], [-0.038, 1.817, 13.378], [1.584, 0.916, 14.004], [1.552, 0.904, 10.892], [-1.59, 4.592, 11.455], [-1.591, 4.593, 13.352], [0.0, 3.675, 13.997], [0.003, 3.67, 10.911], [3.184, 1.836, 11.471], [3.218, 1.817, 13.434], [4.779, 0.915, 14.005], [4.811, 0.9, 10.886], [1.589, 4.596, 11.466], [1.589, 4.636, 13.374], [3.18, 3.682, 14.003], [3.179, 3.714, 10.897], [-0.005, 1.833, 16.512], [-0.001, 1.835, 18.411], [1.591, 0.918, 18.977], [1.588, 0.917, 15.97], [0.003, 1.838, 21.449], [0.036, 1.858, 23.35], [1.591, 0.918, 23.939], [1.591, 0.917, 20.882], [-1.591, 4.594, 16.522], [-1.591, 4.595, 18.413], [-0.004, 3.673, 18.972], [-0.0, 3.675, 15.969], [-1.592, 4.594, 21.455], [-1.592, 4.593, 23.367], [-0.007, 3.672, 23.948], [-0.037, 3.655, 20.867], [3.187, 1.833, 16.506], [3.183, 1.834, 18.407], [4.772, 0.922, 18.978], [4.776, 0.916, 15.92], [3.178, 1.839, 21.449], [3.145, 1.859, 23.35], [4.772, 0.927, 23.953], [4.772, 0.959, 20.875], [1.591, 4.599, 16.516], [1.59, 4.596, 18.418], [3.185, 3.672, 18.97], [3.182, 3.678, 15.973], [1.591, 4.589, 21.456], [1.591, 4.553, 23.41], [3.188, 3.671, 23.949], [3.219, 3.654, 20.865], [0.006, 1.841, 26.427], [0.005, 1.841, 28.321], [1.588, 0.917, 28.886], [1.591, 0.918, 25.845], [-1.59, 4.592, 26.418], [-1.589, 4.591, 28.318], [0.001, 3.674, 28.89], [-0.004, 3.672, 25.848], [3.175, 1.84, 26.431], [3.178, 1.839, 28.327], [4.776, 0.915, 28.871], [4.772, 0.921, 25.911], [1.59, 4.584, 26.419], [1.589, 4.586, 28.316], [3.181, 3.677, 28.884], [3.185, 3.671, 25.851]]}, "run_times": ["r²SCAN+rVV10 relaxation of a strained layer in VASP, 2 runs (32 atoms): 610 to 709 s each on 16 vCPUs (AMD EPYC, Intel Xeon).", "r²SCAN and HSE06 levels of a strained layer in VASP, 2 runs (32 atoms): 1,027 to 1,461 s each on 16 vCPUs (AMD EPYC).", "r²SCAN levels of a strained layer, without and with spin–orbit coupling, in VASP, 2 runs (32 atoms): 379 to 455 s each on 16 vCPUs (AMD EPYC, Intel Xeon).", "r²SCAN relaxation of the superlattice in VASP, 2 runs (96 atoms): 597 to 769 s each on 60 vCPUs (AMD EPYC, Intel Xeon)."]}